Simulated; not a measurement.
{"formula": "Pt5AgSi", "space_group": "P4/mmm", "property": "phonon spectrum", "method": {"name": "harmonic phonons by finite displacements in r²SCAN", "program": "The DFT code for the forces and phonopy 4.13 for the interpolation, with our own scripts for the force constants and sums", "known_error": "In our tests on crystals that r²SCAN makes metals without moments, the entropy at 298 K was typically 2% from the measured one and at worst 13% too low (13 crystals), the highest optical frequency at Γ, without any longitudinal shift, typically 4% and at worst 14% (14), and the zone's boundary wasn't tested."}, "notes": ["The force constants are from frozen waves at 7 distinct wavevectors, on a superlattice that is at least 11 Å across.", "The electrons are smeared by 0.15 eV, which weakens any anomaly that comes from the Fermi surface.", "The sums over the modes are given whether or not the crystal survives to each temperature, and leave out anharmonicity, thermal expansion and the electrons' part.", "The k-points can move a metal's low modes far: in our tests a denser mesh raised one by half in one metal, and made a large imaginary one real in another.", "An instability that the Fermi surface causes between the calculated wavevectors could be missed, as could a weak one to a uniform strain.", "The Debye temperature is that of a Debye spectrum with the same mean frequency, and can lie far from the usual one, which rests on the sound waves.", "The dispersion's lines are in the reciprocal axes of the conventional cell, and run from Γ up to the wave that doubles the primitive cell. A point with * is interpolated, which is least sure for the lowest branches, and can make a real mode imaginary.", "The values leave out spin–orbit coupling."], "structure": {"cell": {"a": 3.925, "c": 7.103}, "sites": [["Pt", "1a", 0, 0, 0], ["Pt", "4i", 0, 0.5, 0.2958], ["Ag", "1c", 0.5, 0.5, 0], ["Si", "1b", 0, 0, 0.5]], "relaxed_in": "r²SCAN", "starting_structure": "a calculated one from the Materials Project"}, "values": {"has_imaginary_modes": false, "highest_frequency_cm-1": 377, "optical_frequencies_at_gamma_cm-1": [54, 54, 71, 71, 88, 111, 121, 128, 128, 132, 157, 157, 165, 178, 178, 323, 323, 377], "frequencies_at_zone_boundary_cm-1": {"Z": [35, 35, 40, 40, 77, 77, 85, 88, 96, 120, 121, 141, 141, 150, 150, 170, 180, 180, 315, 315, 369], "M": [53, 55, 55, 58, 69, 80, 90, 90, 90, 92, 92, 111, 134, 147, 173, 179, 189, 189, 354, 354, 354], "A": [56, 57, 58, 58, 62, 83, 86, 86, 99, 99, 100, 109, 129, 146, 174, 182, 188, 188, 347, 347, 352], "X": [59, 74, 75, 86, 92, 97, 101, 104, 104, 105, 109, 109, 128, 129, 136, 155, 160, 167, 315, 352, 355], "R": [63, 78, 80, 82, 92, 99, 100, 103, 103, 106, 108, 122, 123, 130, 143, 154, 161, 165, 310, 349, 352]}, "dispersion_cm-1": {"(ζ, 0, 0)": {"ζ = 0": [0, 0, 0, 54, 54, 71, 71, 88, 111, 121, 128, 128, 132, 157, 157, 165, 178, 178, 323, 323, 377], "ζ = 1/8*": [19, 23, 41, 58, 59, 72, 76, 88, 110, 118, 123, 126, 139, 152, 154, 165, 176, 177, 322, 326, 373], "ζ = 1/4*": [36, 46, 69, 71, 73, 76, 86, 87, 108, 112, 120, 121, 141, 144, 146, 163, 169, 174, 319, 336, 365], "ζ = 3/8*": [51, 69, 75, 80, 85, 85, 97, 101, 106, 106, 110, 122, 124, 135, 142, 160, 161, 170, 316, 347, 358], "ζ = 1/2": [59, 74, 75, 86, 92, 97, 101, 104, 104, 105, 109, 109, 128, 129, 136, 155, 160, 167, 315, 352, 355]}, "(ζ, ζ, 0)": {"ζ = 0": [0, 0, 0, 54, 54, 71, 71, 88, 111, 121, 128, 128, 132, 157, 157, 165, 178, 178, 323, 323, 377], "ζ = 1/8*": [21, 27, 54, 63, 70, 70, 81, 88, 109, 115, 121, 126, 144, 145, 154, 164, 170, 180, 324, 327, 370], "ζ = 1/4*": [38, 54, 56, 67, 89, 89, 93, 103, 105, 112, 114, 114, 116, 148, 159, 162, 164, 183, 331, 338, 359], "ζ = 3/8*": [49, 60, 63, 76, 79, 82, 87, 91, 93, 93, 96, 111, 139, 140, 169, 172, 180, 187, 346, 349, 354], "ζ = 1/2": [53, 55, 55, 58, 69, 80, 90, 90, 90, 92, 92, 111, 134, 147, 173, 179, 189, 189, 354, 354, 354]}, "(0, 0, ζ)": {"ζ = 0": [0, 0, 0, 54, 54, 71, 71, 88, 111, 121, 128, 128, 132, 157, 157, 165, 178, 178, 323, 323, 377], "ζ = 1/8*": [11, 11, 24, 52, 52, 72, 72, 89, 111, 121, 129, 129, 129, 156, 156, 166, 178, 178, 322, 322, 376], "ζ = 1/4*": [21, 21, 47, 49, 49, 74, 74, 92, 110, 121, 123, 133, 133, 155, 155, 168, 179, 179, 319, 319, 373], "ζ = 3/8*": [30, 30, 44, 44, 68, 76, 76, 95, 102, 120, 121, 138, 138, 152, 152, 170, 180, 180, 316, 316, 370], "ζ = 1/2": [35, 35, 40, 40, 77, 77, 85, 88, 96, 120, 121, 141, 141, 150, 150, 170, 180, 180, 315, 315, 369]}}, "density_of_states": {"bin_width_cm-1": 20, "percent_of_modes": [0, 2, 7, 13, 17, 15, 9, 7, 13, 2, 0, 0, 0, 0, 0, 2, 4, 7, 1]}, "mean_frequency_cm-1": 142, "mean_frequency_by_element_cm-1": {"Pt": 105, "Ag": 145, "Si": 324}, "debye_temperature_of_the_mean_frequency_K": 273, "widest_gap_cm-1": 121, "branch_groups": [{"branches": 18, "range_cm-1": [0, 189], "kinetic_energy_percent": {"Pt": 82, "Ag": 17}}, {"branches": 3, "range_cm-1": [310, 377], "kinetic_energy_percent": {"Si": 93}}], "zero_point_energy_meV_per_atom": 26.5, "vibrational_free_energy_meV_per_atom": {"50 K": 26, "100 K": 20, "200 K": -4, "298 K": -40, "600 K": -192, "1000 K": -452}, "vibrational_entropy_J_per_K_mol_atoms": {"50 K": 5.8, "100 K": 15.8, "200 K": 29.9, "298 K": 39.1, "600 K": 56.1, "1000 K": 68.7}, "isochoric_heat_capacity_J_per_K_mol_atoms": {"50 K": 10.5, "100 K": 17.9, "200 K": 22.4, "298 K": 23.7, "600 K": 24.6, "1000 K": 24.8}, "isochoric_specific_heat_at_298_K_J_per_g_K": 0.149, "mean_on_site_force_constant_N_per_m": {"Pt": 151, "Ag": 145, "Si": 181}, "rms_displacement_along_one_axis_at_298_K_Å": {"Pt": 0.077, "Ag": 0.077, "Si": 0.077}, "rms_displacement_along_one_axis_at_0_K_Å": {"Pt": 0.031, "Ag": 0.035, "Si": 0.046}, "rms_displacement_by_axis_at_298_K_Å": {"Pt": {"c": 0.077, "perpendicular to c": 0.077}, "Ag": {"c": 0.074, "perpendicular to c": 0.078}, "Si": {"c": 0.077, "perpendicular to c": 0.077}}}, "ground_state": {"method": "r²SCAN", "program": "dft", "energy_above_hull_meV_per_atom": 52, "magnetic_order": "none"}, "notes_on_the_results": {"notes": ["The zone's boundary is listed only where a wave doubles the cell. The softest mode there has 97% of its kinetic energy on Pt, and moves the atoms mostly perpendicular to c."]}, "run_times": {"this_property": ["r²SCAN single point (7 atoms, 1,024 k-points): 14 s on 4 vCPUs (AMD EPYC).", "r²SCAN single point, 30 runs: from 18 s (7 atoms, 1,024 k-points) to 2.4 min (28 atoms, 256 k-points) on 16 vCPUs (AMD EPYC), summing to 32 min.", "phonopy, phonon spectrum and thermal properties from given force constants (7 atoms): 1 s on 4 vCPUs (AMD EPYC).", "phonopy, phonon density of states from given force constants (7 atoms): 2 s on 4 vCPUs (AMD EPYC).", "phonopy, phonon dispersion from given force constants (7 atoms): 1 s on 4 vCPUs (AMD EPYC).", "Together these used 8.4 vCPU-hours."]}}